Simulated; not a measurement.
{"formula": "Ca3Rh8B6", "space_group": "Fmmm", "property": "optical response and colour of a metal", "method": {"name": "r²SCAN", "program": "dft", "known_error": "In our tests on 21 metals, its reflectance near 633 nm missed the measured one by 4 percentage points in the median, but by 19 to 28 in copper, TiN and AuAl₂, and in an earlier test by 38 in VN."}, "notes": ["The spectrum is that of independent particles, without local fields or spin–orbit coupling. The free electrons' damping isn't calculated, but taken as 0.1 eV. The transitions between bands are smeared by 0.1 eV, and their lifetimes, which would smooth peaks and dips, are left out.", "A reflectance is a flat surface's at normal incidence, and the colour is that of its mirror reflection in daylight. They and ε are means over polarisations. The film is free-standing and has that mean ε, and the sunlight is AM1.5G. The sphere is far smaller than the wavelength, and a value for a range is a mean over photon energy.", "The lowest plasmon is taken as the first energy at which ε₁ rises through zero with an ε₂ under 2, or under 5 if that zero is sharp. The strongest peak of energy loss can lie far higher. Over 8 eV ε₁ often grazes zero, so the plasmon can be many eV wide, and another zero could have counted. Its energy hasn't been tested against measurement."], "values": {"unscreened_plasma_energy_of_free_electrons_eV": 3.37, "least_unscreened_plasma_energy_over_polarisations_eV": 3.21, "polarisation_of_plasmon_and_onset": "along a", "lowest_plasmon_eV": 12.23, "interband_onset_eV": null, "reflectance_percent": {"450 nm": 45, "550 nm": 47, "633 nm": 48, "650 nm": 48}, "permittivity_at_633_nm": {"ε1": 2.0, "ε2": 16}, "interband_ε2": {"0.5 eV": 31, "0.75 eV": 24, "1 eV": 25, "1.25 eV": 25, "1.5 eV": 24, "2 eV": 16, "3 eV": 11, "5 eV": 7.3}, "colour_CIELAB": {"L*": 74, "a*": 0, "b*": 2, "C*": 2}, "sunlight_absorbed_by_an_opaque_piece_percent": 49, "daylight_through_a_10_nm_film_percent": 29, "width_of_hyperbolic_range_eV": 0.0, "absorption_of_a_small_sphere_in_water_um2_per_um3": {"400 to 700 nm": 17, "700 to 1350 nm": 5.8}, "mean_interband_ε2_from_800_to_2500_nm": 25}, "structure": {"cell": {"a": 5.499, "b": 9.726, "c": 17.01}, "sites": [["Ca", "4a", 0, 0, 0], ["Ca", "8i", 0, 0, 0.1821], ["Rh", "8f", 0.25, 0.25, 0.25], ["Rh", "8i", 0, 0, 0.4135], ["Rh", "16j", 0.25, 0.25, 0.0848], ["B", "8h", 0, 0.3335, 0], ["B", "16m", 0, 0.1601, 0.3288]], "relaxed_in": "r²SCAN", "starting_structure": "a measured one from the Crystallography Open Database"}, "ground_state": {"method": "r²SCAN", "program": "dft", "energy_above_hull_meV_per_atom": 0, "magnetic_order": "none"}, "notes_on_the_results": {"notes": ["The free electrons' plasma energy is 3.37 eV (3.6 along a, 3.2 along b and 3.3 along c). The plasmon is given for light polarised along a, where the crystal conducts best. That polarisation's ε₁ first rises through zero at 0.94 eV, but with an ε₂ of 22 that is too damped to count as a plasmon. The lowest zero that is sharp, or has little loss, is the plasmon at 12.23 eV.", "For light polarised along a, the ε₂ of the transitions between bands is already over 1 at 0.3 eV, the lowest energy that is looked at, so no onset is given. A clear window, in which it stays under 1 just above the plasmon, is looked for only where the plasmon lies under 5 eV.", "At 633 nm, depending on the polarisation, it reflects 48% along a, 43% along b and 52% along c, a contrast of 9 points.", "The absorption of a small sphere of it in water has no strong, clear peak between 0.5 and 5 eV, but rises to 52 μm² per μm³ by 5 eV. The sphere's plasmon needs ε₁ near −3.5 and a small ε₂.", "From 5.78 eV to 8 eV, the highest that is looked at, ε₁ is negative for one polarisation and positive for another, and that is the widest of several such stretches. But to count as hyperbolic it has to be larger in size than ε₂ in both, and no such range is 0.05 eV wide. Within that stretch it comes nearest at 7.94 eV, where ε is 0.79 + 5.1i along a, −0.16 + 5.8i along b and −0.86 + 5.5i along c."]}, "run_times": {"this_property": ["r²SCAN single point with independent-particle optics (17 atoms, 320 k-points, 127 empty bands): 25 min on 16 vCPUs (AMD EPYC)."]}}